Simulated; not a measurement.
{"formula": "Ge3P4", "space_group": "P-43m", "property": "large polarons", "method": {"name": "r²SCAN, by Fröhlich's model and Feynman's solution of it, from the band masses, the Born charges and the vibrations at Γ", "program": "dft", "known_error": "In our tests on six simple semiconductors and halides, the electrons' coupling lay within 20% of the value that follows from measurements in five (listed by Devreese, arXiv:cond-mat/0004497) and was half of it in CuCl (whose measured phonon we took from memory), and holes, edges of d or f bands and compounds of Pb, Bi or Po weren't tested."}, "notes": ["Masses are in electron masses, at the polar phonons' energy from each band edge, and α is the Fröhlich coupling. The model leaves out short-range forces, which can trap a carrier whatever its α.", "Here k is in the reciprocal vectors of the cell that is given."], "caution": "Some of these results are doubtful; see the notes after them.", "values": {"electron_frohlich_coupling": 0.076, "electron_polaron_binding_meV": 3.0, "electron_polaron_mass_m_e": 0.31, "hole_frohlich_coupling": 0.089, "hole_polaron_binding_meV": 3.5, "hole_polaron_mass_m_e": 0.35, "mean_longitudinal_polar_phonon_meV": 39}, "structure": {"cell": {"a": 5.226}, "sites": [["Ge", "3c", 0, 0.5, 0.5], ["P", "4e", 0.2228, 0.2228, 0.2228]], "relaxed_in": "r²SCAN", "starting_structure": "a calculated one from the Alexandria database"}, "ground_state": {"method": "r²SCAN", "program": "dft", "energy_above_hull_meV_per_atom": 45, "magnetic_order": "none"}, "notes_on_the_results": {"notes": ["ε∞ is 14.06 and ε₀ is 15.6, and 1/ε∞ − 1/ε₀, as a mean over directions, is 0.00719. The longitudinal polar modes that screen most lie between 20 and 48 meV.", "Electrons, at Γ: the conductivity mass is 0.31, and α uses ⟨√m⟩² = 0.31, over 2 bands. Summed over the polar modes, α is 0.08, and with a mean phonon of 39 meV the length √(ħ/2mω) is 17.8 Å. The polaron is bound by 3.0 meV, and its mass is 0.31.", "Holes, at a point near k = (0.14, 0.14, 0): the conductivity mass is 0.34, and α uses ⟨√m⟩² = 0.42. Summed over the polar modes, α is 0.09, and with a mean phonon of 39 meV the length √(ħ/2mω) is 15.2 Å. The polaron is bound by 3.5 meV, and its mass is 0.35. With the band's anisotropy, the coupling is taken to add to the polaron's mass as α = 0.11 would in a round band. By direction and band, the masses run from about 0.17 to 1.5 or more, so one mass stands for them only roughly.", "With so narrow a calculated gap, ε∞ and a light band's mass can be far off, and the polarons' values with them.", "The remaining notes are on the crystal's structure and ground state.", "In r²SCAN, a gap as narrow as this crystal's is often half the real one, or less."]}, "run_times": {"this_property": ["r²SCAN DFPT Γ-point phonons, permittivity and Born charges with their ground state (7 atoms, 256 k-points, 14×14×14 k-mesh for the density and further k-points of its own for the field's response): 61 s on 4 vCPUs (AMD EPYC 9R45).", "r²SCAN single point with band energies, 4 runs (7 atoms, 256 k-points): from 7 s (bands at 2 k-points) to 43 s (bands at 49 k-points) on 4 vCPUs (Intel Xeon), summing to 80 s.", "Together these used 9.4 vCPU-minutes."]}}